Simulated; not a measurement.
{"formula": "AgAl5Te8", "space_group": "F-43m", "property": "band gap", "method": {"name": "HSE06, without phonons or spin–orbit coupling, but for the values that name the coupling", "program": "dft", "known_error": "In our tests on 80 compounds of Cu or Ag, HSE06 missed the measured gap by 0.35 eV on average, and was usually too narrow."}, "notes": ["HSE06's band edges were sought on its k-mesh, at points where the ground state's bands lie at or near their edges, and where its own levels pointed to a narrower gap. So a place that symmetry doesn't fix is usually taken from those bands, and is only rough.", "The change that spin–orbit coupling makes to the gap is from HSE06 made self-consistent with it.", "Coordinates of k are in the reciprocal axes of the conventional cell."], "caution": "The crystal's structure or ground state is in some doubt; see the notes after the results.", "values": {"band_gap_eV": 0.63, "gap_type": "indirect", "valence_top_at": "near k = (0.5, 0.5, 0)", "conduction_bottom_at": "Γ", "least_direct_gap_eV": 0.81, "least_direct_gap_at": "Γ", "band_gap_with_spin_orbit_eV": 0.54, "least_direct_gap_with_spin_orbit_eV": 0.6}, "structure": {"cell": {"a": 11.607}, "sites": [["Ag", "4a", 0, 0, 0], ["Al", "4c", 0.25, 0.25, 0.25], ["Al", "16e", 0.6318, 0.6318, 0.6318], ["Te", "16e", 0.3837, 0.3837, 0.3837], ["Te", "16e", 0.8661, 0.8661, 0.8661]], "relaxed_in": "r²SCAN+rVV10", "starting_structure": "a calculated one from the Alexandria database"}, "ground_state": {"method": "r²SCAN+rVV10", "program": "dft", "energy_above_hull_meV_per_atom": 68, "band_gap_eV": 0.41, "band_gap_with_spin_orbit_eV": 0.34, "magnetic_order": "none"}, "notes_on_the_results": {"notes": ["The remaining notes are on the crystal's structure and ground state.", "Another structure of this formula, one built by analogy with a form of AgIn₅Te₈, in space group C2, lies 66 meV per atom below the crystal."]}, "run_times": {"this_property": ["HSE06 single point, 2 runs (14 atoms, 4×4×4 k-mesh): 50 s each on 16 vCPUs (Intel Xeon).", "HSE06 single point with band energies (14 atoms, 2×2×2 k-mesh, bands at 2 k-points): 14 s on 16 vCPUs (Intel Xeon).", "HSE06+SOC single point with band energies (14 atoms, 2×2×2 k-mesh, bands at 2 k-points): 2.4 min on 16 vCPUs (Intel Xeon).", "Together these used 69 vCPU-minutes."]}}